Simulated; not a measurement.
{"formula": "V3IBr7", "space_group": "Cm", "property": "relaxed structure and formation energy", "method": {"name": "r²SCAN+U+rVV10 (U = 1 eV on V)", "program": "dft", "known_error": "On oxides and halides with a U in our tests, it missed measured formation enthalpies by 0.03 eV per atom and volumes by 2% on average. Its competing phases and elements may have used any of our builds. Put on one zero, their energies agreed within 0.13 meV per atom in nine of ten, but about one magnetic run in fifty ended in another state."}, "notes": ["A learned potential took the relaxation's first steps, and DFT finished it. No distortion of lower symmetry was looked for, except any that an order of spins or orbitals brings, so the crystal may be unstable against one.", "The values with spin–orbit coupling rest on a further run, with no atom moved and the spins started along c. All the others leave it out.", "The hull is built from a list of measured and predicted phases of these elements, in the same method. Most of those were relaxed by a learned potential and then loosely by DFT, which in a few left the potential's cell as it was.", "The energies of the metals with a U, and of O₂, F₂ and Cl₂, each have a shift that is fitted to measured formation enthalpies.", "A label such as V1 counts that element's sites, in the structure's order.", "The formation energy is relative to V's fitted energy, solid I₂ and solid Br₂.", "In our tests on five chlorides and bromides, the gap in r²SCAN with a U was up to 1.5 eV too narrow.", "r²SCAN+U+rVV10 can choose the wrong magnetic order, or give one to a crystal that really has none.", "With a U, an order of the d orbitals can distort a crystal far more than it really does."], "caution": "Some of these results are doubtful; see the notes after them.", "structure": {"cell": {"a": 13.127, "b": 7.546, "c": 6.239, "beta": 90.1}, "sites": [["V", "2a", 0, 0, 0], ["V", "4b", 0.2472, 0.2473, 0.9976], ["I", "2a", 0.8311, 0, 0.7225], ["Br", "2a", 0.1662, 0, 0.2445], ["Br", "2a", 0.3234, 0, 0.7713], ["Br", "2a", 0.6707, 0, 0.2186], ["Br", "4b", 0.089, 0.243, 0.7716], ["Br", "4b", 0.407, 0.2538, 0.2205]], "relaxed_in": "r²SCAN+U+rVV10 (U = 1 eV on V)", "before_relaxation": {"source": "a guess, made by putting other elements into another crystal's structure, and relaxing or resizing it with learned potentials", "space_group": "P3m1", "cell": {"a": 7.648, "c": 7.258}, "sites": [["V", "3d", 0.1686, 0.8314, 0], ["I", "1a", 0, 0, 0.2372], ["Br", "1b", "1/3", "2/3", 0.7923], ["Br", "3d", 0.4907, 0.5093, 0.1919], ["Br", "3d", 0.8427, 0.1573, 0.8111]]}}, "values": {"formation_energy_eV_per_atom": -1.02, "energy_above_hull_meV_per_atom": 21, "band_gap_eV": 0.28, "gap_is_direct": false, "least_direct_gap_eV": 0.3, "density_g_per_cm3": 4.51, "volume_Å3_per_atom": 28.09, "magnetic_order": "ferromagnetic", "kind_of_order_is_decided_in_this_method": true, "net_moment_μB_per_formula_unit": 7.0, "formation_energy_with_spin_orbit_eV_per_atom": -1.015, "band_gap_with_spin_orbit_eV": 0.28, "dimensions_of_bonding": 2, "is_polar": true, "nearest_neighbours_Å": {"V–Br": 2.51, "V–I": 2.79}, "neighbours": {"V1": "5 Br (2 at 2.60, 2 at 2.62 and 1 at 2.66 Å) and 1 I at 2.81 Å [VBr₅I octahedron, angles 87 to 95°]", "V2": "5 Br at 2.51 to 2.64 Å and 1 I at 2.79 Å [VBr₅I octahedron]", "I": "3 V (2 at 2.79 and 1 at 2.81 Å)", "Br1": "3 V (2 at 2.64 and 1 at 2.66 Å)", "Br2, Br3, Br4 and Br5": "2 V at 2.51 to 2.62 Å (94 to 96° apart)"}, "shortest_distances_of_other_pairs_Å": {"V–V": 3.73}, "lowest_mixture_of_other_formulas": [{"formula": "VBr2", "space_group": "P-3m1", "share_of_atoms": 0.545, "formation_energy_eV_per_atom": -1.209, "structure_is_from": "the Materials Project"}, {"formula": "VBr3", "space_group": "P-1", "share_of_atoms": 0.364, "formation_energy_eV_per_atom": -1.048, "structure_is_by_analogy": true}, {"formula": "I2", "share_of_atoms": 0.091}], "energy_above_that_mixture_meV_per_atom": 21}, "notes_on_the_results": {"notes": ["The crystal's relaxation began in space group P3m1 with 11 atoms in the primitive cell, and didn't keep that symmetry.", "Through its 1 I and 5 Br, each V shares edges with 4 V.", "The strongest bonds, judged by their lengths, form layers, and the shortest contact between those is I–Br at 3.78 Å.", "Another structure of this formula, one built by analogy with a form of Nb₃IBr₇, in space group P3m1, lies 4 meV per atom above the crystal, which counts as a tie, and has nearly the same volume.", "Occupations of the d shells' natural orbitals, out of 1 for each spin, with U = 1 eV on V: V2, majority 0.99 × 2, 0.38, 0.27, 0.26 and minority 0.24, 0.21, 0.09, 0.05, 0.04; V1, majority 0.98 × 2, 0.89, 0.21, 0.19 and minority 0.15 × 2, 0.04, 0.03 × 2.", "The electrons with a U may settle in several states, and this is the lowest that a search found in this cell. The orbitals with a U have less symmetry than the starting structure, and the atoms were free to follow.", "The band gap is indirect, from a point near k = (0.06, 0.14, −0.12) to a point near k = (0.49, 0.46, 0.33). Both edges of the gap belong to the majority spin. The least direct gap within one spin lies at a point near k = (0.48, 0.48, 0.33). Here k is in the reciprocal axes of the conventional cell.", "Spin–orbit coupling changes the gap by at most a third, and on average narrows the direct gaps by under a third of the least one, so the bands are taken not to be inverted by it."]}, "run_times": {"relaxation_and_ground_state": ["The learned potential PET-OMat, first guess at the structure, which DFT may not use (11 atoms): 9 s on 4 vCPUs (Intel Xeon).", "r²SCAN+U+rVV10 single point, 7 runs (11 atoms): from 17 s to 30 s (both of those: 3×3×3 k-mesh, spin-polarised) on 4 vCPUs (Intel Xeon), summing to 2.8 min.", "r²SCAN+U+rVV10 single point, 37 runs (spin-polarised): from 10 s (22 atoms, 32 k-points, light settings) to 2.4 min (22 atoms, 40 k-points, light settings) on 16 vCPUs, summing to 20 min.", "r²SCAN+U+rVV10 search for the lowest filling of the orbitals, 3 runs (spin-polarised, light settings): from 70 s (11 atoms, 9 k-points) to 2.6 min (11 atoms, 8 k-points) on 4 vCPUs (Intel Xeon), summing to 5.3 min.", "r²SCAN+U+rVV10 relaxation, 21 runs (spin-polarised): from 18 s (11 atoms, 150 k-points, 2 steps) to 6.9 min (22 atoms, 64 k-points, 9 steps) on 16 vCPUs, summing to 58 min.", "r²SCAN+U+rVV10 single point with band energies, 4 runs (11 atoms, spin-polarised): from 22 s (48 k-points, bands at 22 k-points) to 90 s (150 k-points, bands at 254 k-points) on 16 vCPUs (Intel Xeon), summing to 4.1 min.", "r²SCAN+U+rVV10+SOC single point with band energies, 2 runs (11 atoms, 48 k-points): 51 s (bands at 22 k-points) and 78 s (with a search for the band edges over many further k-points) on 16 vCPUs (Intel Xeon).", "Together these used 23 vCPU-hours."]}}